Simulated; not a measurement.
{"formula": "CaTa2O6", "space_group": "Pm-3", "property": "spin–orbit splittings at the band edges", "method": {"name": "r²SCAN with spin–orbit coupling", "program": "dft", "known_error": "In our tests on 11 semiconductors with no atom heavier than tellurium, r²SCAN's split-off energies were typically 5% under the measured ones (in Carrier and Wei, arXiv:cond-mat/0403409), while its gaps are usually too narrow, and its spin splittings have had only one test against measurement (Sakano et al., arXiv:1205.3005)."}, "notes": ["The bands, and so the gap, were made self-consistent with spin–orbit coupling, with no atom moved.", "The crystal has an inversion, which with time reversal keeps every level twofold, so no band's spins are split.", "The remaining notes are on the crystal's structure and ground state.", "A real form can lie above another if it is made at high pressure or temperature. DFT can also misrank two forms, as r²SCAN puts rutile above anatase, and hcp Co above bcc.", "The gap in r²SCAN is typically 20 to 30% too narrow, by our tests.", "With spin–orbit coupling a gap in r²SCAN is usually too narrow, so it needn't be nearer the real one than the gap without."], "caution": "The crystal's structure or ground state is in some doubt; see the notes after the results.", "values": {"r²SCAN_gap_without_the_coupling_eV": 3.0, "r²SCAN_gap_with_the_coupling_eV": 2.86, "valence_top_at": "Γ", "conduction_bottom_at": "Γ", "valence_spin_splitting_meV": 0, "valence_spin_splitting_coefficient_α_eV_Å": 0, "conduction_spin_splitting_meV": 0, "conduction_spin_splitting_coefficient_α_eV_Å": 0}, "measured": ["Measured on CaTa2O6 (phase not stated): band gap 4.0 eV."], "structure": {"cell": {"a": 7.781}, "sites": [["Ca", "1a", 0, 0, 0], ["Ca", "3c", 0, 0.5, 0.5], ["Ta", "8i", 0.2508, 0.2508, 0.2508], ["O", "12j", 0, 0.2226, 0.2747], ["O", "12k", 0.5, 0.2895, 0.2173]], "relaxed_in": "r²SCAN", "starting_structure": "a calculated one from the Materials Project"}, "ground_state": {"method": "r²SCAN", "program": "dft", "energy_above_hull_meV_per_atom": 87, "magnetic_order": "none"}, "notes_on_the_results": {"notes": ["Without the coupling, the valence edge at Γ is a threefold level. With it, the second pair of levels there lies under 1 meV lower than the first, and the third 15 meV lower. The closest fit to one threefold level has a split-off energy of 15 meV. That doesn't count as a value, since without the coupling another level lies only 136 meV beyond it, and may be among those pairs.", "Without the coupling, the conduction edge at Γ is a threefold level. With it, the second pair of levels there lies under 1 meV higher than the first, and the third 223 meV higher. The closest fit to one threefold level has a split-off energy of 223 meV, with the reverse of the coupling's sign in p orbitals. That doesn't count as a value, since without the coupling another level lies only 101 meV beyond it, and may be among those pairs.", "The remaining notes are on the crystal's structure and ground state.", "The crystal lies 87 meV per atom above another structure of this formula, a measured one (COD 9012587) in space group Pnma.", "The ground state's band edges weren't searched for again with spin–orbit coupling, so its gap with that may be too wide."]}, "run_times": {"this_property": ["r²SCAN+SOC single point with band energies (36 atoms, 3×3×3 k-mesh, with a search for the band edges over many further k-points): 19 s on 16 vCPUs (AMD EPYC)."]}}